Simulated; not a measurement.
{"formula": "CdZn3Se4", "space_group": "P-43m", "property": "Seebeck coefficient against doping and temperature", "of": {"carriers": "holes"}, "method": {"name": "Boltzmann equation at a constant relaxation time, on r²SCAN's bands with spin–orbit coupling", "program": "The DFT code and BoltzTraP2 26.3.1"}, "notes": ["BoltzTraP2 interpolated the bands from 73 k-points that symmetry leaves distinct, and misses further points near the edges by about 1 meV.", "Each mass is that of one parabolic band with as many holes and the same conductivity or Seebeck coefficient.", "While one sign of carrier conducts, the coefficient depends on how the relaxation time changes with energy, and not on its length. The second set of values has scattering in proportion to the density of states, which in doped crystals missed measurements by more, nearly always falling short, and sometimes had the wrong sign.", "Doping only moves the Fermi level in the static crystal's bands, which is crude at 10²¹ per cm³. Phonon drag and polarons are left out, and whether the crystal can be so doped or so heated isn't calculated.", "The remaining notes are on the crystal's structure and ground state.", "The gap in r²SCAN is typically 20 to 30% too narrow, by our tests."], "caution": "Some of these results are doubtful; see the notes after them.", "values": {"net_doping_per_cm3": [1e+18, 1e+19, 1e+20, 1e+21], "seebeck_coefficient_microvolt_per_K": {"300 K": [513, 318, 142, 48], "600 K": [617, 420, 232, 96], "900 K": [686, 488, 296, 139]}, "seebeck_coefficient_with_scattering_by_density_of_states_microvolt_per_K": {"300 K": [455, 261, 95, 18], "600 K": [550, 353, 167, 43], "900 K": [605, 411, 219, 72]}, "conductivity_over_relaxation_time_1e18_per_ohm_m_s": {"300 K": [0.036, 0.36, 3.5, 29], "600 K": [0.033, 0.33, 3.3, 29], "900 K": [0.031, 0.31, 3.1, 29]}, "undoped_seebeck_coefficient_microvolt_per_K": {"900 K": -582}, "undoped_seebeck_coefficient_with_scattering_by_density_of_states_microvolt_per_K": {"900 K": -800}, "undoped_conductivity_over_relaxation_time_1e18_per_ohm_m_s": {"900 K": 0.00066}, "undoped_carriers_of_each_sign_per_cm3": {"900 K": 3000000000000000.0}, "fermi_level_below_the_valence_band_top_eV": {"300 K": [-0.09, -0.03, 0.06, 0.25], "600 K": [-0.24, -0.12, 0.02, 0.24], "900 K": [-0.41, -0.23, -0.04, 0.22]}, "conductivity_mass_in_electron_masses": {"300 K": [0.78, 0.78, 0.82, 0.96], "600 K": [0.84, 0.85, 0.87, 0.97], "900 K": [0.9, 0.9, 0.91, 0.98]}, "seebeck_mass_in_electron_masses": {"300 K": [1.2, 1.2, 1.2, 1.6], "600 K": [1.3, 1.3, 1.4, 1.7], "900 K": [1.5, 1.5, 1.5, 1.8]}, "highest_power_factor_over_relaxation_time_1e10_W_per_m_K2_s": {"300 K": 7.1, "600 K": 27, "900 K": 56}, "doping_at_that_power_factor_per_cm3": {"300 K": 2e+20, "600 K": 1e+21, "900 K": 1e+21}, "seebeck_coefficient_at_that_power_factor_microvolt_per_K": {"300 K": 111, "600 K": 96, "900 K": 139}, "with_a_coefficient_of_at_least_100_microvolt_per_K": {"highest_power_factor_over_relaxation_time_1e10_W_per_m_K2_s": {"600 K": 26}, "doping_at_that_power_factor_per_cm3": {"600 K": 9e+20}, "seebeck_coefficient_at_that_power_factor_microvolt_per_K": {"600 K": 101}}, "gap_of_these_bands_eV": 1.45}, "structure": {"cell": {"a": 5.783}, "sites": [["Cd", "1a", 0, 0, 0], ["Zn", "3c", 0, 0.5, 0.5], ["Se", "4e", 0.2615, 0.2615, 0.2615]], "relaxed_in": "r²SCAN", "starting_structure": "a calculated one from the Materials Project"}, "ground_state": {"method": "r²SCAN", "program": "dft", "energy_above_hull_meV_per_atom": 14, "magnetic_order": "none"}, "notes_on_the_results": {"notes": ["The bands have a gap of 1.45 eV, against a gap of 1.57 eV without spin–orbit coupling.", "Within 0.3 eV of their top, the valence bands have maxima at Γ (one valley, shared by 2 bands).", "The undoped values hang on the gap, and the coefficient above all on the assumption that electrons and holes have the same relaxation time. At 900 K they hold only for a perfect crystal, since a real one's defects can outnumber so few carriers. At 900 K the coefficient can be tens of μV/K off, since the sums count no state over 18 kT from the Fermi level. At 300 and 600 K the gap is too wide for the sums to give them.", "The highest power factor is sought among the dopings of 10¹⁷ to 10²¹ per cm³ that give the coefficient the carriers' own sign, and leave the Fermi level within 0.5 eV of the gap. At 600 and 900 K it is still rising at one of those limits. At 600 K its coefficient is under 100 μV/K in size, so the carriers' own conduction of heat would leave a poor thermoelectric.", "The remaining notes are on the crystal's structure and ground state.", "Learned potentials relaxed some other structures of this formula and put them higher, and DFT didn't calculate them, so one may still be lower."], "on_the_method": {"known_error": "In our only tests with gaps over 1 eV in r²SCAN, on three oxides and TiCoSb, whose gaps reach 2.2 eV, it fell short of all 14 measured coefficients, typically by a third."}}, "run_times": {"this_property": ["r²SCAN+SOC single point with band energies, 2 runs (8 atoms, 54 k-points): 21 s (bands at 8 k-points) and 28 s (bands at 19 k-points) on 4 vCPUs (AMD EPYC).", "r²SCAN+SOC single point with band energies, 2 runs (8 atoms, 54 k-points): 12 s (bands at 20 k-points) and 19 s (bands at 50 k-points) on 16 vCPUs (AMD EPYC).", "BoltzTraP2, band interpolation and Boltzmann transport (8 atoms, 14 bands, 73 irreducible k-points): 10 s on 4 vCPUs (AMD EPYC).", "BoltzTraP2, band interpolation and search for valleys (8 atoms, 14 bands, 73 irreducible k-points): 9 s on 4 vCPUs (AMD EPYC).", "Together these used 13 vCPU-minutes."]}}